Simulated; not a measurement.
{"formula": "MoBi2S", "space_group": "C2/m", "property": "plasma frequency and Fermi velocity", "method": {"name": "r²SCAN+rVV10", "program": "The DFT code and BoltzTraP2 26.3.1", "known_error": "In our tests on 28 metals, its plasma frequencies missed the measured ones by 13% in the median and were mostly too high, most of all in the magnets Fe and FeSn, at 1.7 and 2.6 times the measured."}, "notes": ["BoltzTraP2 interpolated the bands from 842 irreducible k-points. The sums over the Fermi surface are at 300 K, without spin–orbit coupling. The plasma frequency is Drude's, unscreened. All electrons are taken to have one mean free path λ, which isn't calculated. Correlations that make electrons heavier are left out."], "caution": "Some of these results are doubtful; see the notes after them.", "structure": {"cell": {"a": 18.795, "b": 3.277, "c": 6.647, "beta": 96.09}, "sites": [["Mo", "4i", 0.2435, 0, 0.3351], ["Bi", "4i", 0.0132, 0, 0.7775], ["Bi", "4i", 0.1706, 0, 0.9168], ["S", "4i", 0.3414, 0, 0.5918]], "relaxed_in": "r²SCAN+rVV10", "starting_structure": "a calculated one from the Alexandria database"}, "values": {"plasma_frequency_eV": 3.49, "rms_fermi_velocity_1e5_m_per_s": 6.87, "resistivity_times_mean_free_path_1e-16_ohm_m2": 33.3, "lowest_plasma_frequency_eV": 0.93, "highest_plasma_frequency_eV": 5.73, "resistivity_times_mean_free_path_along_best_axis_1e-16_ohm_m2": 13.9, "resistivity_times_mean_free_path_along_worst_axis_1e-16_ohm_m2": 202}, "ground_state": {"method": "r²SCAN+rVV10", "program": "dft", "energy_above_hull_meV_per_atom": 59, "magnetic_order": "none"}, "notes_on_the_results": {"notes": ["The plasma frequency is 5.73 eV along b, 1.68 at 19° from c and 0.93 at 19° from the normal to the bc plane, with a root mean square of 3.49. On their own k-mesh, these sums have 0.25 states per eV and atom at the Fermi level.", "The resistivity times λ is 13.9 × 10⁻¹⁶ Ω m² along b, 76.1 at 19° from c and 202 at 19° from the normal to the bc plane, with a harmonic mean of 33.3.", "Its free electrons move almost only along one direction. Such a metal often opens a gap by a Peierls distortion, which needs a larger cell or less symmetry than the relaxation allows."]}, "run_times": {"this_property": ["r²SCAN+rVV10 single point with band energies, 5 runs (8 atoms, 240 k-points): from 13 s (bands at 111 k-points) to 32 s (bands at 842 k-points) on 16 vCPUs (Intel Xeon), summing to 92 s.", "BoltzTraP2, band interpolation and Boltzmann transport, 3 runs (8 atoms, 4 bands): from 4 s (111 irreducible k-points) to 5 s (842 irreducible k-points) on 4 vCPUs (AMD EPYC), summing to 13 s.", "Together these used 25 vCPU-minutes."]}}